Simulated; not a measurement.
{"formula": "Y4OsBr4", "space_group": "C2/c", "property": "effective masses", "method": {"name": "r²SCAN+rVV10 without spin–orbit coupling or phonons, as the bare bands' conductivity masses, averaged over each edge's carriers at 300 K", "program": "The DFT code and BoltzTraP2 26.3.1", "known_error": "We have no test on the edges of a gap that may lie between d levels, whose masses depend strongly on the functional."}, "notes": ["A carrier's mass is the harmonic mean over directions.", "The distance to the next band is the least at one k-point, among the states within 0.1 eV of the edge.", "Spin–orbit coupling on its heavy atoms can change the masses markedly.", "Coordinates of k are in the reciprocal axes of the conventional cell.", "The remaining notes are on the crystal's structure and ground state.", "With spin–orbit coupling a gap in r²SCAN+rVV10 is usually too narrow, so it needn't be nearer the real one than the gap without."], "caution": "The crystal's structure or ground state is in some doubt; see the notes after the results.", "values": {"electron_mass_mₑ": 3.0, "electron_masses_by_direction_mₑ": {"at 8° from the normal to the ab plane": 2.0, "along b": 3.9, "at 8° from a": 4.0}, "electron_density_of_states_mass_mₑ": 7.2, "effective_density_of_conduction_states_at_300_K_per_cm3": 4.9e+20, "conduction_bottom_at": "near k = (0.45, 0, 0)", "distance_to_the_next_conduction_band_eV": 0.0, "hole_mass_mₑ": 2.3, "hole_masses_by_direction_mₑ": {"along c": 0.78, "along a": 46, "along b": 47}, "hole_density_of_states_mass_mₑ": 6.0, "effective_density_of_valence_states_at_300_K_per_cm3": 3.7e+20, "valence_top_at": "zone-boundary point k = (1, 0, 0)", "distance_to_the_next_valence_band_eV": 0.01}, "structure": {"cell": {"a": 12.519, "b": 12.398, "c": 6.568, "beta": 90.88}, "sites": [["Y", "8f", 0.0764, 0.1763, 0.4899], ["Y", "8f", 0.1751, 0.0763, 0.0101], ["Os", "4e", 0, 0.9945, 0.25], ["Br", "8f", 0.1184, 0.3045, 0.0947], ["Br", "8f", 0.1933, 0.388, 0.5964]], "relaxed_in": "r²SCAN+rVV10", "starting_structure": "a calculated one from the Materials Project"}, "ground_state": {"method": "r²SCAN+rVV10", "program": "dft", "energy_above_hull_meV_per_atom": 0, "magnetic_order": "none"}, "notes_on_the_results": {"notes": ["The remaining notes are on the crystal's structure and ground state.", "At its size, the gap in r²SCAN+rVV10 is typically 20 to 40% too narrow, by our tests, and can be under half the real one."]}, "run_times": {"this_property": ["r²SCAN+rVV10 single point with band energies, 7 runs (18 atoms, 48 k-points): from 8 s (bands at 8 k-points) to 53 s (bands at 320 k-points) on 16 vCPUs (AMD EPYC), summing to 3.3 min.", "BoltzTraP2, band interpolation and Boltzmann transport (18 atoms, 10 bands, 536 irreducible k-points): 17 s on 4 vCPUs (AMD EPYC).", "Together these used 54 vCPU-minutes."]}}